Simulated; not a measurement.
{"molecule": "Ti(C5Me5)(OMe)3", "what": "The cross section and rate for the ionisation of trimethoxo(pentamethylcyclopentadienyl)titanium by electrons, with its polarisability, in the gas", "formula": "C13H24O3Ti", "ligands": {"C5Me5": "pentamethylcyclopentadienyl", "OMe": "methoxo"}, "about": "Each species is calculated as one molecule in vacuum, in its lowest form found. Molecules are chosen to fill series, and some have never been made.", "series": ["The ions of Ti(OMe)3X, in the gas", "The ions of Ti(C5Me5)(OMe)ₙ, in the gas"], "method": {"structure": "The lowest form found of the neutral, a singlet, from starts that the learned potential OrbMol-v2 proposed. It was relaxed in ωB97X-D3(BJ), in PySCF.", "cross_section": "The binary-encounter-Bethe (BEB) model of Kim and Rudd (Phys. Rev. A 50, 3954), a formula with no fitted constant, on the binding and kinetic energies of Hartree–Fock orbitals from PySCF 2.15.1. Those are in def2-TZVP. The level with the largest share (99%) of the orbital that ωB97X-D3(BJ)'s ion lacks is moved to ωB97M-V's vertical ionisation energy, as is any that lies above that, and the others keep Hartree–Fock's energies, which are often too deep. The rates depend strongly on those levels, so they're rougher than the peak. It's the total over all the ions that a collision gives, but leaves out excitation followed by autoionisation. Orbitals of like energies are listed together. Atoms beyond Ne have that basis uncontracted, and SBKJC core potentials, after Huo and Kim (Chem. Phys. Lett. 319, 576). Ionisation from those cores is left out.", "on_G₀W₀'s_levels": "The same sum, on ωB97X-D3(BJ)'s orbitals in that basis, with their binding energies from PySCF's G₀W₀ (density-fitted, by analytic continuation), and with no level moved. Each estimates a band of the photoelectron spectrum, without spin–orbit coupling, though beyond about 20 eV a real band often breaks up into satellites. Levels that DFT puts deeper than 40 eV only keep DFT's energies, and are marked so. A level's make-up is Löwdin's, in the free atoms' orbitals.", "dipole_and_polarisability": "ωB97M-V without its VV10 term, in PySCF, with all electrons in x2c-TZVPPall and diffuse functions. The polarisability is the electronic part alone, from the dipole in small static fields."}, "checks_against_measurements": ["On 1 measured peak cross section of a transition metal's compound, BEB on Hartree–Fock's levels is off by 0.30 Å² (2.0%), but that is too few to judge. BEB on G₀W₀'s levels is off by 9.7%.", "The rates, and the cross sections away from the peak, aren't checked.", "On 23 measured first photoelectron bands of transition metals' compounds (mostly closed shells), G₀W₀ is off by a mean of 0.25 eV (2.6%) and at most 0.7 eV, which passes the limit of 5% that was set beforehand. Their deeper levels aren't checked.", "On 16 measured polarisabilities (of hydrides, halides, three metallocenes and OsO4), ωB97M-V is off by a mean of 0.31 Å³ (3.6%), which passes the limit of 6% that was set beforehand, as do its trends. It had no case like this one, so this counts as unchecked."], "vertical_ionisation_energy_eV": {"ωB97M-V": 7.76, "PBE0-D3(BJ)": 7.58, "r²SCAN-D4": 7.37, "B2GP-PLYP-D3(BJ)": 7.73}, "Hartree–Fock_orbitals_[binding_eV,kinetic_eV,electrons]": [[8.5, 37.6, 4, "moved to the ionisation energy"], [11.1, 54.8, 2], [11.4, 53.3, 2], [11.8, 51.2, 6], [12.2, 49.2, 2], [13.0, 38.2, 4], [13.1, 30.7, 2], [14.0, 38.6, 4], [14.3, 29.3, 2], [14.9, 29.5, 6], [15.0, 28.0, 2], [15.3, 35.0, 2], [15.4, 28.4, 2], [15.7, 37.5, 2], [16.0, 33.3, 6], [16.0, 41.4, 2], [16.3, 31.6, 2], [16.6, 43.1, 4], [16.7, 36.4, 4], [17.0, 33.2, 4], [17.4, 31.2, 2], [19.1, 34.6, 4], [23.1, 40.4, 4], [24.2, 43.4, 6], [26.3, 35.7, 6], [28.6, 37.6, 4], [32.5, 38.6, 2], [35.1, 71.4, 6], [52.1, 66.0, 6], [82.4, 37.7, 2], [305.8, 435.9, 26], [558.2, 794.4, 6]], "BEB_cross_section_Å²": {"8 eV": 0.0982, "10 eV": 0.989, "12 eV": 1.94, "15 eV": 4.69, "20 eV": 12.6, "30 eV": 25.1, "50 eV": 36.3, "70 eV": 39.2, "100 eV": 38.7, "200 eV": 31.4, "500 eV": 18.7, "1000 eV": 11.4}, "its_peak": {"eV": 80, "Å²": 39.4}, "BEB_rate_coefficient_for_Maxwellian_electrons_m³_per_s": {"kT = 2 eV": {"value": 1.2e-15, "with_the_methods'_highest_and_lowest_ionisation_energies": [1.2e-15, 1.5e-15]}, "kT = 3 eV": {"value": 8.1e-15, "with_the_methods'_highest_and_lowest_ionisation_energies": [8.1e-15, 9.1e-15]}, "kT = 5 eV": {"value": 4.8e-14, "with_the_methods'_highest_and_lowest_ionisation_energies": [4.8e-14, 5.1e-14]}, "kT = 10 eV": {"value": 2.5e-13, "with_the_methods'_highest_and_lowest_ionisation_energies": [2.5e-13, 2.6e-13]}}, "on_G₀W₀'s_levels": {"G₀W₀_levels_[binding_eV,kinetic_eV,electrons,make-up]": [[8.0, 41.8, 4, "68% C 2p"], [9.5, 58.6, 2, "74% O 2p"], [9.7, 55.9, 2, "70% O 2p"], [10.2, 56.1, 4, "60% O 2p"], [10.4, 53.8, 2, "53% O 2p"], [10.7, 54.0, 2, "52% O 2p"], [11.7, 39.2, 4, "80% C 2p"], [11.8, 30.8, 2, "69% C 2p, 24% H 1s"], [12.6, 39.9, 4, "85% C 2p"], [13.3, 30.0, 2, "60% C 2p, 38% H 1s"], [13.6, 33.9, 2, "54% C 2p, 30% H 1s"], [13.8, 29.0, 6, "61% C 2p, 35% H 1s"], [14.0, 36.6, 2, "49% C 2p, 25% H 1s"], [14.2, 29.8, 2, "60% C 2p, 30% H 1s"], [14.4, 35.5, 6, "53% C 2p, 23% H 1s"], [14.5, 43.9, 2, "42% C 2p, 31% O 2p"], [14.7, 33.1, 4, "54% C 2p, 23% H 1s"], [15.0, 40.8, 6, "43% C 2p, 30% O 2p"], [15.3, 32.5, 6, "56% C 2p, 21% H 1s"], [15.5, 29.2, 2, "65% C 2p"], [16.9, 34.4, 4, "70% C 2p"], [20.0, 41.5, 4, "41% C 2s, 34% C 2p"], [21.2, 45.3, 4, "36% C 2s, 32% H 1s"], [21.5, 46.2, 2, "36% C 2s, 32% H 1s"], [22.8, 36.6, 6, "48% C 2s, 27% H 1s"], [24.3, 38.2, 4, "59% C 2s, 24% C 2p"], [26.9, 39.5, 2, "68% C 2s, 22% C 2p"], [29.2, 71.5, 4, "64% O 2s"], [29.7, 70.9, 2, "63% O 2s"], [44.4, 64.8, 6, "96% Ti 3p", "DFT's"], [69.6, 37.0, 2, "96% Ti 3s", "DFT's"], [279.8, 435.5, 26, "99% C 1s", "DFT's"], [522.1, 793.8, 6, "100% O 1s", "DFT's"]], "BEB_cross_section_Å²": {"8 eV": 0.0128, "10 eV": 0.864, "12 eV": 2.64, "15 eV": 6.89, "20 eV": 17.0, "30 eV": 31.4, "50 eV": 43.4, "70 eV": 46.1, "100 eV": 45.1, "200 eV": 36.1, "500 eV": 21.3, "1000 eV": 12.9}, "its_peak": {"eV": 76, "Å²": 46.2}, "BEB_rate_coefficient_for_Maxwellian_electrons_m³_per_s": {"kT = 2 eV": 1.5e-15, "kT = 3 eV": 1.1e-14, "kT = 5 eV": 6.4e-14, "kT = 10 eV": 3.2e-13}, "agreement": "Its first level, at 7.93 eV, is 2% above ωB97M-V's vertical ionisation energy. Its peak is 17% above that on Hartree–Fock's levels, and its rate at kT = 3 eV is 31% above theirs."}, "in_ωB97M-V": {"dipole_moment_D": 1.53, "mean_polarisability_Å³": 30.0}, "atoms_in_ωB97X-D3(BJ)_Å": "Ti 0.000 0.000 0.000; C 1.995 2.386 1.428; C 1.745 1.610 0.171; C 0.863 2.017 -0.873; C 0.041 3.273 -0.839; C 0.920 1.038 -1.901; C 0.209 1.045 -3.223; C 1.810 0.008 -1.476; C 2.137 -1.213 -2.288; C 2.330 0.371 -0.198; C 3.324 -0.398 0.624; H 2.509 3.335 1.203; H 2.623 1.820 2.131; H 1.045 2.614 1.934; H -0.508 3.353 0.112; H -0.693 3.303 -1.657; H 0.683 4.165 -0.931; H -0.440 0.163 -3.336; H 0.938 1.037 -4.050; H -0.416 1.941 -3.341; H 1.226 -1.698 -2.672; H 2.762 -0.949 -3.157; H 2.689 -1.957 -1.698; H 4.306 0.104 0.619; H 3.470 -1.415 0.236; H 3.002 -0.484 1.673; C -2.580 0.866 -1.173; O -1.585 -0.078 -0.895; H -2.380 1.398 -2.120; H -2.657 1.620 -0.367; H -3.559 0.363 -1.270; C 0.967 -2.853 0.840; O 0.254 -1.704 0.508; H 0.269 -3.683 1.050; H 1.590 -2.692 1.738; H 1.629 -3.168 0.014; C -1.559 0.282 2.327; O -0.551 0.867 1.533; H -2.478 0.089 1.742; H -1.814 0.961 3.159; H -1.225 -0.682 2.752", "run_times": ["ωB97X-D3(BJ) relaxations of a neutral species, with its vibrations, and its single points in four functionals and with spin–orbit coupling, and its ions at that structure, its Hartree–Fock orbitals and its dipole in small fields, in PySCF (41 atoms): 3,502 s on 32 vCPUs (AMD EPYC).", "ωB97X-D3(BJ) single points of a neutral and its cation, with the neutral's Hartree–Fock orbitals and G0W0 levels, in PySCF (41 atoms): 1,797 s on 32 vCPUs (AMD EPYC)."]}